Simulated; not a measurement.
{"formula": "Zn2TiO4", "space_group": "C2", "property": "band gap", "method": {"name": "HSE06, without phonons or spin–orbit coupling, but for the values that name the coupling", "program": "dft", "known_error": "In our tests on 25 oxides of early transition metals to which it gave 2 to 4 eV, HSE06 missed the measured gap, mostly an edge of absorption, by 0.4 eV on average, and was usually too wide."}, "notes": ["Coordinates of k are in the reciprocal axes of the conventional cell."], "values": {"band_gap_eV": 3.96, "gap_type": "indirect", "valence_top_at": "zone-boundary point k = (1, 0, −0.5)", "conduction_bottom_at": "Γ", "least_direct_gap_eV": 4.09, "least_direct_gap_at": "Γ", "band_gap_with_spin_orbit_eV": 3.95}, "measured": ["Measured on Zn2TiO4 (cubic inverse spinel, Fd-3m): optical gap 3.56 eV (direct Tauc plot, phase assigned within multiphase powder, diffuse reflectance Tauc plot).", "Measured on Zn2TiO4 (cubic inverse spinel, Fd-3m): optical gap 3.44 eV (direct Tauc plot, phase assigned within multiphase powder, diffuse reflectance Tauc plot)."], "structure": {"cell": {"a": 16.764, "b": 11.994, "c": 6.003, "beta": 90.19}, "sites": [["Zn", "2a", 0, -0.0003, 0], ["Zn", "2b", 0, 0.5, 0.5], ["Zn", "4c", 0.0623, 0.7509, 0.7457], ["Zn", "4c", 0.0632, 0.2517, 0.7439], ["Zn", "4c", 0.1249, 0.8784, 0.2495], ["Zn", "4c", 0.1252, 0.3782, 0.2589], ["Zn", "4c", 0.1862, 0.0052, 0.7608], ["Zn", "4c", 0.188, 0.5044, 0.7558], ["Zn", "4c", 0.249, 0.2563, 0.5037], ["Ti", "2a", 0, 0.4963, 0], ["Ti", "2b", 0, 0.997, 0.5], ["Ti", "4c", 0.1244, 0.1293, 0.2484], ["Ti", "4c", 0.1256, 0.627, 0.2628], ["Ti", "4c", 0.2479, 0.7591, 0.9955], ["O", "4c", 0.0001, 0.3901, 0.7641], ["O", "4c", 0.0007, 0.8903, 0.7329], ["O", "4c", 0.0082, 0.1207, 0.2639], ["O", "4c", 0.0086, 0.6203, 0.235], ["O", "4c", 0.1165, 0.5096, 0.0162], ["O", "4c", 0.118, 0.0125, 0.4898], ["O", "4c", 0.1218, 0.0086, 0.0316], ["O", "4c", 0.1253, 0.5113, 0.4774], ["O", "4c", 0.1263, 0.7468, 0.47], ["O", "4c", 0.1273, 0.2474, 0.4739], ["O", "4c", 0.1321, 0.2433, 0.0145], ["O", "4c", 0.1329, 0.7451, 0.0096], ["O", "4c", 0.2418, 0.1363, 0.2401], ["O", "4c", 0.2412, 0.6349, 0.2302], ["O", "4c", 0.2496, 0.3651, 0.768], ["O", "4c", 0.2498, 0.8666, 0.7644]], "relaxed_in": "r²SCAN", "starting_structure": "a calculated one from the Materials Project"}, "ground_state": {"method": "r²SCAN", "program": "dft", "energy_above_hull_meV_per_atom": 17, "band_gap_eV": 2.6, "magnetic_order": "none"}, "notes_on_the_results": {"notes": ["The gap with spin–orbit coupling is HSE06's, less the 0.01 eV that the coupling takes from the gap in r²SCAN on this structure."]}, "run_times": {"this_property": ["HSE06 single point (56 atoms, 16 k-points): 44 s on 32 vCPUs (Intel Xeon).", "r²SCAN+SOC single point with band energies (56 atoms, 16 k-points, with a search for the band edges over many further k-points): 8.8 min on 16 vCPUs (Intel Xeon).", "Together these used 2.8 vCPU-hours.", "Of these, the runs added for a study of the band edges with spin–orbit coupling (methods run: r²SCAN+SOC) used 2.4 vCPU-hours.", "A calculation may also rest on runs that weren't added for it."]}}